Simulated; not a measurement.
{"formula": "La6YMg5", "space_group": "Cmmm", "property": "optical response and colour of a metal", "method": {"name": "r²SCAN", "program": "dft", "known_error": "In our tests on 21 metals, its reflectance near 633 nm missed the measured one by 4 percentage points in the median, but by 19 to 28 in copper, TiN and AuAl₂, and in an earlier test by 38 in VN."}, "notes": ["The spectrum is that of independent particles, without local fields or spin–orbit coupling. The free electrons' damping isn't calculated, but taken as 0.1 eV. The transitions between bands are smeared by 0.1 eV, and their lifetimes, which would smooth peaks and dips, are left out.", "A reflectance is a flat surface's at normal incidence, and the colour is that of its mirror reflection in daylight. They and ε are means over polarisations. The film is free-standing and has that mean ε, and the sunlight is AM1.5G. The sphere is far smaller than the wavelength, and a value for a range is a mean over photon energy.", "r²SCAN misplaces the f levels of La, so the transitions from or to them are unreliable.", "The lowest plasmon is taken as the first energy at which ε₁ rises through zero with an ε₂ under 2, or under 5 if that zero is sharp. The strongest peak of energy loss can lie far higher. Over 8 eV ε₁ often grazes zero, so the plasmon can be many eV wide, and another zero could have counted. Its energy hasn't been tested against measurement."], "values": {"unscreened_plasma_energy_of_free_electrons_eV": 2.29, "least_unscreened_plasma_energy_over_polarisations_eV": 2.17, "polarisation_of_plasmon_and_onset": "along a", "lowest_plasmon_eV": 10.37, "interband_onset_eV": null, "reflectance_percent": {"450 nm": 58, "550 nm": 58, "633 nm": 63, "650 nm": 63}, "permittivity_at_633_nm": {"ε1": -8.8, "ε2": 18}, "interband_ε2": {"0.5 eV": 71, "0.75 eV": 46, "1 eV": 36, "1.25 eV": 35, "1.5 eV": 29, "2 eV": 17, "3 eV": 9.2, "5 eV": 3.6}, "plasmonic_quality_−ε1/ε2_at_633_nm": 0.49, "colour_CIELAB": {"L*": 81, "a*": 4, "b*": 2, "C*": 4}, "sunlight_absorbed_by_an_opaque_piece_percent": 38, "daylight_through_a_10_nm_film_percent": 29, "width_of_hyperbolic_range_eV": 0.0, "absorption_of_a_small_sphere_in_water_um2_per_um3": {"400 to 700 nm": 21, "700 to 1350 nm": 4.7}, "mean_interband_ε2_from_800_to_2500_nm": 40}, "structure": {"cell": {"a": 5.662, "b": 17.125, "c": 7.971}, "sites": [["La", "4k", 0, 0, 0.2656], ["La", "8n", 0, 0.3291, 0.2541], ["Y", "2b", 0.5, 0, 0], ["Mg", "2c", 0.5, 0, 0.5], ["Mg", "4i", 0, 0.1583, 0], ["Mg", "4j", 0, 0.1667, 0.5]], "relaxed_in": "r²SCAN", "starting_structure": "a calculated one from the Alexandria database"}, "ground_state": {"method": "r²SCAN", "program": "dft", "energy_above_hull_meV_per_atom": 35, "magnetic_order": "none"}, "notes_on_the_results": {"notes": ["The free electrons' plasma energy is 2.29 eV (2.4 along a, 2.2 along b and 2.3 along c). The plasmon is given for light polarised along a, where the crystal conducts best. With the transitions between bands, the lowest plasmon lies at 10.37 eV, where that polarisation's ε₁ rises through zero and ε₂, with the free electrons' part, is 0.29.", "Up to 8 eV, the mean ε₂ of the transitions between bands has a local peak of 5.4 at 5.3 eV. For light polarised along a, the ε₂ of the transitions between bands is already over 1 at 0.3 eV, the lowest energy that is looked at, so no onset is given. A clear window, in which it stays under 1 just above the plasmon, is looked for only where the plasmon lies under 5 eV.", "At 633 nm, depending on the polarisation, it reflects 63% along a, 61% along b and 65% along c, a contrast of 3 points by the unrounded values.", "Between 0.5 and 5 eV, a small sphere of it in water absorbs with its most prominent peak at 4.68 eV, where its cross-section for each volume is 122 μm² per μm³ and ε is −2.2 + 3.5i. The sphere's plasmon needs ε₁ near −3.5 and a small ε₂.", "From 0.92 eV to 1.23 eV, ε₁ is negative for one polarisation and positive for another, and that is the widest of several such stretches. But to count as hyperbolic it has to be larger in size than ε₂ in both, and no such range is 0.05 eV wide. Within that stretch it comes nearest at 1.14 eV, where ε is −0.37 + 34i along a, −3.0 + 38i along b and 2.9 + 36i along c."]}, "run_times": {"this_property": ["r²SCAN single point with independent-particle optics (12 atoms, 160 k-points, 80-point k-mesh for the optics, 247 bands, k·p interpolation between the k-points): 3.5 min on 4 vCPUs (AMD EPYC)."]}}